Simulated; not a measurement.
{"series": "Core levels after adsorption of Zr(NEtMe)4 on monoclinic ZrO₂(-111)", "what_changes": "how the surface is ended", "about": "These values are gathered from the members' own records, and the series may have further members that aren't given here. A pair of members is compared in the methods that have both. The methods disagree on it if two put it in opposite orders, each by more than any stated margin, and it's otherwise too close to tell if one is within that margin. Signs are counted likewise. A percentage is null where the mean size is within the margin. Agreement between methods doesn't show that they're right.", "quantities": [{"quantity": "Zr 3d5/2 binding energy from the clean face's vacuum level, in eV", "methods_and_checks": ["Plane-wave PAW DFT in VASP 6.6.1, as the difference of total energies with and without a core hole, corrected on a surface for the hole's periodic images. Each functional takes the same structure, which r²SCAN+rVV10 in our DFT code relaxed, mostly from a learned potential's proposal. Each element's binding energies are tied to one measured line, so the functionals' agreement on their size shows little, and it's their changes between members that test them. The runs have a frozen core, and on our test molecules r²SCAN's 2p shifts of Al, Si, P and S were on average 6 to 7% larger than all-electron PySCF's, by up to 0.6 eV, and some metals' were off by as large a share or more. A small shift whose initial- and final-state parts nearly cancel can be off by a larger one. A member with unlike atoms of an element gives the sort that its note names. Unless the quantity names an element, that atom can be of another element from one member to the next, as the one that binds comes first. Outside metals each face has its own zero, its vacuum level, so a change of binding energy between faces includes that of their potentials, and spectra wouldn't show it as it stands. Members can differ in their site and coverage, and their own records have the known errors."], "members": [{"member": "bare monoclinic ZrO₂(-111)", "note": "3d5/2 of Zr in Zr(NEtMe)4, bonded to 4 N, and to 2 O of the surface; its sort is unchecked against measurements", "r²SCAN": 185.68, "HSE06": 185.66, "PBEsol": 185.37}, {"member": "hydroxylated monoclinic ZrO₂(-111), with 4.5 bridging OH per nm²", "note": "3d5/2 of Zr in Zr(NEtMe)4, bonded to 4 N, and to 2 O of the surface; its sort is unchecked against measurements", "r²SCAN": 185.73, "HSE06": 185.75, "PBEsol": 185.39}], "agreement": {"margin": 0.1, "all methods": {"on_each_member's_sign": {"agree": 2, "disagree": 0}, "on_each_pair's_order": {"agree": 0, "disagree": 0, "too_close_to_tell": 1}}, "HSE06 against r²SCAN": {"on_each_member's_sign": {"agree": 2, "disagree": 0}, "on_each_pair's_order": {"agree": 0, "disagree": 0, "too_close_to_tell": 1}, "mean_difference": 0.0, "mean_absolute_difference_as_percent_of_the_mean_size": 0.0, "mean_absolute_difference_in_changes_between_members_as_percent_of_their_mean_size": null}, "PBEsol against r²SCAN": {"on_each_member's_sign": {"agree": 2, "disagree": 0}, "on_each_pair's_order": {"agree": 0, "disagree": 0, "too_close_to_tell": 1}, "mean_difference": -0.325, "mean_absolute_difference_as_percent_of_the_mean_size": 0.2, "mean_absolute_difference_in_changes_between_members_as_percent_of_their_mean_size": null}}}, {"quantity": "shift from free Zr(NEtMe)4's Zr bonded to 4 N, in eV", "methods_and_checks": ["Plane-wave PAW DFT in VASP 6.6.1, as the difference of total energies with and without a core hole, corrected on a surface for the hole's periodic images. Each functional takes the same structure, which r²SCAN+rVV10 in our DFT code relaxed, mostly from a learned potential's proposal. Each element's binding energies are tied to one measured line, so the functionals' agreement on their size shows little, and it's their changes between members that test them. The runs have a frozen core, and on our test molecules r²SCAN's 2p shifts of Al, Si, P and S were on average 6 to 7% larger than all-electron PySCF's, by up to 0.6 eV, and some metals' were off by as large a share or more. A small shift whose initial- and final-state parts nearly cancel can be off by a larger one. A member with unlike atoms of an element gives the sort that its note names. Unless the quantity names an element, that atom can be of another element from one member to the next, as the one that binds comes first. Outside metals each face has its own zero, its vacuum level, so a change of binding energy between faces includes that of their potentials, and spectra wouldn't show it as it stands. Members can differ in their site and coverage, and their own records have the known errors."], "members": [{"member": "bare monoclinic ZrO₂(-111)", "note": "3d5/2 of Zr in Zr(NEtMe)4, bonded to 4 N, and to 2 O of the surface; counted from free Zr(NEtMe)4's Zr bonded to 4 N; its sort is unchecked against measurements", "r²SCAN": 0.53, "HSE06": 0.51, "PBEsol": 0.51}, {"member": "hydroxylated monoclinic ZrO₂(-111), with 4.5 bridging OH per nm²", "note": "3d5/2 of Zr in Zr(NEtMe)4, bonded to 4 N, and to 2 O of the surface; counted from free Zr(NEtMe)4's Zr bonded to 4 N; its sort is unchecked against measurements", "r²SCAN": 0.58, "HSE06": 0.59, "PBEsol": 0.53}], "agreement": {"margin": 0.1, "all methods": {"on_each_member's_sign": {"agree": 2, "disagree": 0}, "on_each_pair's_order": {"agree": 0, "disagree": 0, "too_close_to_tell": 1}}, "HSE06 against r²SCAN": {"on_each_member's_sign": {"agree": 2, "disagree": 0}, "on_each_pair's_order": {"agree": 0, "disagree": 0, "too_close_to_tell": 1}, "mean_difference": -0.005, "mean_absolute_difference_as_percent_of_the_mean_size": 2.7, "mean_absolute_difference_in_changes_between_members_as_percent_of_their_mean_size": null}, "PBEsol against r²SCAN": {"on_each_member's_sign": {"agree": 2, "disagree": 0}, "on_each_pair's_order": {"agree": 0, "disagree": 0, "too_close_to_tell": 1}, "mean_difference": -0.035, "mean_absolute_difference_as_percent_of_the_mean_size": 6.3, "mean_absolute_difference_in_changes_between_members_as_percent_of_their_mean_size": null}}}, {"quantity": "N 1s binding energy from the clean face's vacuum level, in eV", "methods_and_checks": ["Plane-wave PAW DFT in VASP 6.6.1, as the difference of total energies with and without a core hole, corrected on a surface for the hole's periodic images. Each functional takes the same structure, which r²SCAN+rVV10 in our DFT code relaxed, mostly from a learned potential's proposal. Each element's binding energies are tied to one measured line, so the functionals' agreement on their size shows little, and it's their changes between members that test them. The runs have a frozen core, and on our test molecules r²SCAN's 2p shifts of Al, Si, P and S were on average 6 to 7% larger than all-electron PySCF's, by up to 0.6 eV, and some metals' were off by as large a share or more. A small shift whose initial- and final-state parts nearly cancel can be off by a larger one. A member with unlike atoms of an element gives the sort that its note names. Unless the quantity names an element, that atom can be of another element from one member to the next, as the one that binds comes first. Outside metals each face has its own zero, its vacuum level, so a change of binding energy between faces includes that of their potentials, and spectra wouldn't show it as it stands. Members can differ in their site and coverage, and their own records have the known errors."], "members": [{"member": "bare monoclinic ZrO₂(-111)", "note": "1s of N in Zr(NEtMe)4, bonded to 2 C and Zr, and to Zr of the surface; its sort is unchecked against measurements", "r²SCAN": 402.5, "HSE06": 402.57, "PBEsol": 402.68}, {"member": "hydroxylated monoclinic ZrO₂(-111), with 4.5 bridging OH per nm²", "note": "1s of N in Zr(NEtMe)4, bonded to 2 C and Zr, and to Zr of the surface; its sort is unchecked against measurements", "r²SCAN": 402.19, "HSE06": 402.26, "PBEsol": 402.39}], "agreement": {"margin": 0.1, "all methods": {"on_each_member's_sign": {"agree": 2, "disagree": 0}, "on_each_pair's_order": {"agree": 1, "disagree": 0}}, "HSE06 against r²SCAN": {"on_each_member's_sign": {"agree": 2, "disagree": 0}, "on_each_pair's_order": {"agree": 1, "disagree": 0}, "mean_difference": 0.07, "mean_absolute_difference_as_percent_of_the_mean_size": 0.0, "mean_absolute_difference_in_changes_between_members_as_percent_of_their_mean_size": 0.0}, "PBEsol against r²SCAN": {"on_each_member's_sign": {"agree": 2, "disagree": 0}, "on_each_pair's_order": {"agree": 1, "disagree": 0}, "mean_difference": 0.19, "mean_absolute_difference_as_percent_of_the_mean_size": 0.0, "mean_absolute_difference_in_changes_between_members_as_percent_of_their_mean_size": 6.5}}}, {"quantity": "shift from free Zr(NEtMe)4's N bonded to 2 C and Zr, in eV", "methods_and_checks": ["Plane-wave PAW DFT in VASP 6.6.1, as the difference of total energies with and without a core hole, corrected on a surface for the hole's periodic images. Each functional takes the same structure, which r²SCAN+rVV10 in our DFT code relaxed, mostly from a learned potential's proposal. Each element's binding energies are tied to one measured line, so the functionals' agreement on their size shows little, and it's their changes between members that test them. The runs have a frozen core, and on our test molecules r²SCAN's 2p shifts of Al, Si, P and S were on average 6 to 7% larger than all-electron PySCF's, by up to 0.6 eV, and some metals' were off by as large a share or more. A small shift whose initial- and final-state parts nearly cancel can be off by a larger one. A member with unlike atoms of an element gives the sort that its note names. Unless the quantity names an element, that atom can be of another element from one member to the next, as the one that binds comes first. Outside metals each face has its own zero, its vacuum level, so a change of binding energy between faces includes that of their potentials, and spectra wouldn't show it as it stands. Members can differ in their site and coverage, and their own records have the known errors."], "members": [{"member": "bare monoclinic ZrO₂(-111)", "note": "1s of N in Zr(NEtMe)4, bonded to 2 C and Zr, and to Zr of the surface; counted from free Zr(NEtMe)4's N bonded to 2 C and Zr; its sort is unchecked against measurements", "r²SCAN": -0.15, "HSE06": -0.09, "PBEsol": -0.14}, {"member": "hydroxylated monoclinic ZrO₂(-111), with 4.5 bridging OH per nm²", "note": "1s of N in Zr(NEtMe)4, bonded to 2 C and Zr, and to Zr of the surface; counted from free Zr(NEtMe)4's N bonded to 2 C and Zr; its sort is unchecked against measurements", "r²SCAN": -0.45, "HSE06": -0.4, "PBEsol": -0.44}], "agreement": {"margin": 0.1, "all methods": {"on_each_member's_sign": {"agree": 1, "disagree": 0, "too_close_to_tell": 1}, "on_each_pair's_order": {"agree": 1, "disagree": 0}}, "HSE06 against r²SCAN": {"on_each_member's_sign": {"agree": 1, "disagree": 0, "too_close_to_tell": 1}, "on_each_pair's_order": {"agree": 1, "disagree": 0}, "mean_difference": 0.055, "mean_absolute_difference_as_percent_of_the_mean_size": 18.3, "mean_absolute_difference_in_changes_between_members_as_percent_of_their_mean_size": 3.3}, "PBEsol against r²SCAN": {"on_each_member's_sign": {"agree": 2, "disagree": 0}, "on_each_pair's_order": {"agree": 1, "disagree": 0}, "mean_difference": 0.01, "mean_absolute_difference_as_percent_of_the_mean_size": 3.3, "mean_absolute_difference_in_changes_between_members_as_percent_of_their_mean_size": 0.0}}}, {"quantity": "C 1s binding energy from the clean face's vacuum level, in eV", "methods_and_checks": ["Plane-wave PAW DFT in VASP 6.6.1, as the difference of total energies with and without a core hole, corrected on a surface for the hole's periodic images. Each functional takes the same structure, which r²SCAN+rVV10 in our DFT code relaxed, mostly from a learned potential's proposal. Each element's binding energies are tied to one measured line, so the functionals' agreement on their size shows little, and it's their changes between members that test them. The runs have a frozen core, and on our test molecules r²SCAN's 2p shifts of Al, Si, P and S were on average 6 to 7% larger than all-electron PySCF's, by up to 0.6 eV, and some metals' were off by as large a share or more. A small shift whose initial- and final-state parts nearly cancel can be off by a larger one. A member with unlike atoms of an element gives the sort that its note names. Unless the quantity names an element, that atom can be of another element from one member to the next, as the one that binds comes first. Outside metals each face has its own zero, its vacuum level, so a change of binding energy between faces includes that of their potentials, and spectra wouldn't show it as it stands. Members can differ in their site and coverage, and their own records have the known errors."], "members": [{"member": "bare monoclinic ZrO₂(-111)", "note": "1s of C in Zr(NEtMe)4, bonded to 2 H, N and C, and to Zr of the surface; its sort is unchecked against measurements", "r²SCAN": 290.73, "HSE06": 290.8, "PBEsol": 290.69}, {"member": "hydroxylated monoclinic ZrO₂(-111), with 4.5 bridging OH per nm²", "note": "1s of C in Zr(NEtMe)4, bonded to 3 H and N; the mean of 3 at 289.64 and 1 at 290.43 in r²SCAN; its sort is unchecked against measurements", "r²SCAN": 289.84, "HSE06": 289.86, "PBEsol": 289.81}]}, {"quantity": "shift from free Zr(NEtMe)4's C bonded to 2 H, N and C, in eV", "methods_and_checks": ["Plane-wave PAW DFT in VASP 6.6.1, as the difference of total energies with and without a core hole, corrected on a surface for the hole's periodic images. Each functional takes the same structure, which r²SCAN+rVV10 in our DFT code relaxed, mostly from a learned potential's proposal. Each element's binding energies are tied to one measured line, so the functionals' agreement on their size shows little, and it's their changes between members that test them. The runs have a frozen core, and on our test molecules r²SCAN's 2p shifts of Al, Si, P and S were on average 6 to 7% larger than all-electron PySCF's, by up to 0.6 eV, and some metals' were off by as large a share or more. A small shift whose initial- and final-state parts nearly cancel can be off by a larger one. A member with unlike atoms of an element gives the sort that its note names. Unless the quantity names an element, that atom can be of another element from one member to the next, as the one that binds comes first. Outside metals each face has its own zero, its vacuum level, so a change of binding energy between faces includes that of their potentials, and spectra wouldn't show it as it stands. Members can differ in their site and coverage, and their own records have the known errors."], "members": [{"member": "bare monoclinic ZrO₂(-111)", "note": "1s of C in Zr(NEtMe)4, bonded to 2 H, N and C, and to Zr of the surface; counted from free Zr(NEtMe)4's C bonded to 2 H, N and C; its sort is unchecked against measurements", "r²SCAN": -0.06, "HSE06": -0.03, "PBEsol": -0.11}, {"member": "hydroxylated monoclinic ZrO₂(-111), with 4.5 bridging OH per nm²", "note": "1s of C in Zr(NEtMe)4, bonded to 2 H, N and C; counted from free Zr(NEtMe)4's C bonded to 2 H, N and C; its sort is unchecked against measurements", "r²SCAN": -0.91, "HSE06": -0.91, "PBEsol": -0.92}], "agreement": {"margin": 0.1, "all methods": {"on_each_member's_sign": {"agree": 1, "disagree": 0, "too_close_to_tell": 1}, "on_each_pair's_order": {"agree": 1, "disagree": 0}}, "HSE06 against r²SCAN": {"on_each_member's_sign": {"agree": 1, "disagree": 0, "too_close_to_tell": 1}, "on_each_pair's_order": {"agree": 1, "disagree": 0}, "mean_difference": 0.015, "mean_absolute_difference_as_percent_of_the_mean_size": 3.1, "mean_absolute_difference_in_changes_between_members_as_percent_of_their_mean_size": 3.5}, "PBEsol against r²SCAN": {"on_each_member's_sign": {"agree": 1, "disagree": 0, "too_close_to_tell": 1}, "on_each_pair's_order": {"agree": 1, "disagree": 0}, "mean_difference": -0.03, "mean_absolute_difference_as_percent_of_the_mean_size": 6.2, "mean_absolute_difference_in_changes_between_members_as_percent_of_their_mean_size": 4.7}}}, {"quantity": "shift from free Zr(NEtMe)4's C bonded to 3 H and N, in eV", "methods_and_checks": ["Plane-wave PAW DFT in VASP 6.6.1, as the difference of total energies with and without a core hole, corrected on a surface for the hole's periodic images. Each functional takes the same structure, which r²SCAN+rVV10 in our DFT code relaxed, mostly from a learned potential's proposal. Each element's binding energies are tied to one measured line, so the functionals' agreement on their size shows little, and it's their changes between members that test them. The runs have a frozen core, and on our test molecules r²SCAN's 2p shifts of Al, Si, P and S were on average 6 to 7% larger than all-electron PySCF's, by up to 0.6 eV, and some metals' were off by as large a share or more. A small shift whose initial- and final-state parts nearly cancel can be off by a larger one. A member with unlike atoms of an element gives the sort that its note names. Unless the quantity names an element, that atom can be of another element from one member to the next, as the one that binds comes first. Outside metals each face has its own zero, its vacuum level, so a change of binding energy between faces includes that of their potentials, and spectra wouldn't show it as it stands. Members can differ in their site and coverage, and their own records have the known errors."], "members": [{"member": "bare monoclinic ZrO₂(-111)", "note": "1s of C in Zr(NEtMe)4, bonded to 3 H and N; counted from free Zr(NEtMe)4's C bonded to 3 H and N (the mean of 4 such atoms, at 290.77 eV in r²SCAN, which lie from 290.72 to 290.89); its sort is unchecked against measurements", "r²SCAN": -0.67, "HSE06": -0.69, "PBEsol": -0.65}, {"member": "hydroxylated monoclinic ZrO₂(-111), with 4.5 bridging OH per nm²", "note": "1s of C in Zr(NEtMe)4, bonded to 3 H and N; the mean of 3 at -1.13 and 1 at -0.34 in r²SCAN; counted from free Zr(NEtMe)4's C bonded to 3 H and N (the mean of 4 such atoms, at 290.77 eV in r²SCAN, which lie from 290.72 to 290.89); its sort is unchecked against measurements", "r²SCAN": -0.93, "HSE06": -0.94, "PBEsol": -0.94}], "agreement": {"margin": 0.1, "all methods": {"on_each_member's_sign": {"agree": 2, "disagree": 0}, "on_each_pair's_order": {"agree": 1, "disagree": 0}}, "HSE06 against r²SCAN": {"on_each_member's_sign": {"agree": 2, "disagree": 0}, "on_each_pair's_order": {"agree": 1, "disagree": 0}, "mean_difference": -0.015, "mean_absolute_difference_as_percent_of_the_mean_size": 1.9, "mean_absolute_difference_in_changes_between_members_as_percent_of_their_mean_size": 3.8}, "PBEsol against r²SCAN": {"on_each_member's_sign": {"agree": 2, "disagree": 0}, "on_each_pair's_order": {"agree": 1, "disagree": 0}, "mean_difference": 0.005, "mean_absolute_difference_as_percent_of_the_mean_size": 1.9, "mean_absolute_difference_in_changes_between_members_as_percent_of_their_mean_size": 11.5}}}, {"quantity": "shift from free Zr(NEtMe)4's C bonded to 3 H and C, in eV", "methods_and_checks": ["Plane-wave PAW DFT in VASP 6.6.1, as the difference of total energies with and without a core hole, corrected on a surface for the hole's periodic images. Each functional takes the same structure, which r²SCAN+rVV10 in our DFT code relaxed, mostly from a learned potential's proposal. Each element's binding energies are tied to one measured line, so the functionals' agreement on their size shows little, and it's their changes between members that test them. The runs have a frozen core, and on our test molecules r²SCAN's 2p shifts of Al, Si, P and S were on average 6 to 7% larger than all-electron PySCF's, by up to 0.6 eV, and some metals' were off by as large a share or more. A small shift whose initial- and final-state parts nearly cancel can be off by a larger one. A member with unlike atoms of an element gives the sort that its note names. Unless the quantity names an element, that atom can be of another element from one member to the next, as the one that binds comes first. Outside metals each face has its own zero, its vacuum level, so a change of binding energy between faces includes that of their potentials, and spectra wouldn't show it as it stands. Members can differ in their site and coverage, and their own records have the known errors."], "members": [{"member": "bare monoclinic ZrO₂(-111)", "note": "1s of C in Zr(NEtMe)4, bonded to 3 H and C; counted from free Zr(NEtMe)4's C bonded to 3 H and C; its sort is unchecked against measurements", "r²SCAN": -0.36, "HSE06": -0.36, "PBEsol": -0.34}, {"member": "hydroxylated monoclinic ZrO₂(-111), with 4.5 bridging OH per nm²", "note": "1s of C in Zr(NEtMe)4, bonded to 3 H and C; counted from free Zr(NEtMe)4's C bonded to 3 H and C; its sort is unchecked against measurements", "r²SCAN": -0.72, "HSE06": -0.72, "PBEsol": -0.7}], "agreement": {"margin": 0.1, "all methods": {"on_each_member's_sign": {"agree": 2, "disagree": 0}, "on_each_pair's_order": {"agree": 1, "disagree": 0}}, "HSE06 against r²SCAN": {"on_each_member's_sign": {"agree": 2, "disagree": 0}, "on_each_pair's_order": {"agree": 1, "disagree": 0}, "mean_difference": 0.0, "mean_absolute_difference_as_percent_of_the_mean_size": 0.0, "mean_absolute_difference_in_changes_between_members_as_percent_of_their_mean_size": 0.0}, "PBEsol against r²SCAN": {"on_each_member's_sign": {"agree": 2, "disagree": 0}, "on_each_pair's_order": {"agree": 1, "disagree": 0}, "mean_difference": 0.02, "mean_absolute_difference_as_percent_of_the_mean_size": 3.7, "mean_absolute_difference_in_changes_between_members_as_percent_of_their_mean_size": 0.0}}}, {"quantity": "shift from the substrate's own line, of a surface atom that the species has changed, in eV", "methods_and_checks": ["Plane-wave PAW DFT in VASP 6.6.1, as the difference of total energies with and without a core hole, corrected on a surface for the hole's periodic images. Each functional takes the same structure, which r²SCAN+rVV10 in our DFT code relaxed, mostly from a learned potential's proposal. Each element's binding energies are tied to one measured line, so the functionals' agreement on their size shows little, and it's their changes between members that test them. The runs have a frozen core, and on our test molecules r²SCAN's 2p shifts of Al, Si, P and S were on average 6 to 7% larger than all-electron PySCF's, by up to 0.6 eV, and some metals' were off by as large a share or more. A small shift whose initial- and final-state parts nearly cancel can be off by a larger one. A member with unlike atoms of an element gives the sort that its note names. Unless the quantity names an element, that atom can be of another element from one member to the next, as the one that binds comes first. Outside metals each face has its own zero, its vacuum level, so a change of binding energy between faces includes that of their potentials, and spectra wouldn't show it as it stands. Members can differ in their site and coverage, and their own records have the known errors."], "members": [{"member": "bare monoclinic ZrO₂(-111)", "note": "3d5/2 of surface Zr bonded to 6 O, and to N of the species; its sort is unchecked against measurements", "r²SCAN": -0.3, "HSE06": -0.3, "PBEsol": -0.3}, {"member": "hydroxylated monoclinic ZrO₂(-111), with 4.5 bridging OH per nm²", "note": "3d5/2 of surface Zr bonded to 6 O, and to N of the species; its sort is unchecked against measurements", "r²SCAN": -0.09, "HSE06": -0.07, "PBEsol": -0.09}], "agreement": {"margin": 0.1, "all methods": {"on_each_member's_sign": {"agree": 1, "disagree": 0, "too_close_to_tell": 1}, "on_each_pair's_order": {"agree": 1, "disagree": 0}}, "HSE06 against r²SCAN": {"on_each_member's_sign": {"agree": 1, "disagree": 0, "too_close_to_tell": 1}, "on_each_pair's_order": {"agree": 1, "disagree": 0}, "mean_difference": 0.01, "mean_absolute_difference_as_percent_of_the_mean_size": 5.1, "mean_absolute_difference_in_changes_between_members_as_percent_of_their_mean_size": 9.5}, "PBEsol against r²SCAN": {"on_each_member's_sign": {"agree": 1, "disagree": 0, "too_close_to_tell": 1}, "on_each_pair's_order": {"agree": 1, "disagree": 0}, "mean_difference": 0.0, "mean_absolute_difference_as_percent_of_the_mean_size": 0.0, "mean_absolute_difference_in_changes_between_members_as_percent_of_their_mean_size": 0.0}}}]}